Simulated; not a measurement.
{"formula": "Sc2AsTe", "space_group": "P6_3/mmc", "property": "phonon-limited electrical resistivity", "method": {"name": "Harmonic phonons and their coupling to the electrons by linear response in PBEsol, with spin–orbit coupling, and then the Boltzmann equation, whose result our own script scales to the converged plasma energy", "program": "dft", "known_error": "In our tests on 16 heavy metals it gave 0.6 to 1.3 times the measured resistivities, and typically 0.85 times."}, "notes": ["The mesh of phonons stands for a supercell 12 Å wide. The electrons' smearing of 0.4 eV, with which the phonons were calculated, can hide a weak charge-density wave. For the sums over the Fermi surface, the phonons and their coupling were interpolated onto a much denser mesh.", "The resistivity that is given without an axis is the inverse of the conductivity's mean over directions, the mean free path is a mean too, and the plasma energy a root mean square.", "Spin fluctuations are left out, and if they are strong here they would add to the resistivity.", "In our tests on 19 superconductors, which were without spin–orbit coupling, λ in PBEsol missed the value inferred from experiment by a factor of 1.4 on average.", "It's in PBEsol since we don't run r²SCAN's linear response with spin–orbit coupling."], "caution": "Some of these results are doubtful; see the notes after them.", "structure": {"cell": {"a": 3.976, "c": 13.342}, "sites": [["Sc", "4f", "1/3", "2/3", 0.6075], ["As", "2a", 0, 0, 0], ["Te", "2c", "1/3", "2/3", 0.25]], "relaxed_in": "r²SCAN", "starting_structure": "a guess, made by putting other elements into another crystal's structure, and relaxing or resizing it with learned potentials"}, "values": {"resistivity_300K_microohm_cm": 25, "resistivity_by_axis_300K_microohm_cm": {"a": 17, "c": 150}, "resistivity_rise_300K_percent_per_K": 0.38, "resistivity_77K_microohm_cm": 3.1, "resistivity_of_8nm_wire_along_best_of_three_axes_300K_microohm_cm": 29, "current_weighted_mean_free_path_300K_nm": 7.8, "drude_lifetime_300K_fs": 18, "electronic_thermal_conductivity_by_wiedemann_franz_300K_W_per_m_K": 30, "plasma_energy_eV": 3.3, "plasma_energy_by_axis_eV": {"a": 4.0, "c": 1.2}, "root_mean_square_fermi_speed_1e6_m_per_s": 0.42, "states_of_both_spins_at_fermi_level_per_eV_per_atom": 0.52, "electron_phonon_coupling_lambda": 0.21, "transport_electron_phonon_coupling": 0.24, "phonon_energy_below_which_half_of_the_transport_coupling_lies_meV": 24, "phonon_energy_below_which_half_of_the_resistivity_at_77K_lies_meV": 16}, "ground_state": {"method": "r²SCAN", "program": "dft", "energy_above_hull_meV_per_atom": 0, "magnetic_order": "none"}, "notes_on_the_results": {"notes": ["The values aren't for the structure given, but for the one to which it relaxes again in PBEsol without spin–orbit coupling, where its volume is 3.7% smaller.", "In μΩ cm, the resistivity is 1207 times the transport coupling, λ_tr, over the square of the plasma energy in eV, times 0.94 for how fully 300 K excites the phonons, and times 1.00 for the rest: the current favours the states that scatter least, and the bands change within kT of the Fermi level. The rise with temperature and the value at 77 K are by Ziman's formula, which at 77 K lay 10 to 80% above the full Boltzmann equation in our tests.", "The wire is a square one along a, the best of three directions at right angles, whose walls scatter every electron diffusely. Wires in other directions may differ: in our two tests on cubic metals, they gave up to 7% more in NiAl, and about twice as much in ReO₃.", "The mean free path isn't scaled to the converged plasma energy, and its convergence with the mesh for the Fermi surface wasn't checked. With an eighth of the points on the mesh for the Fermi surface, the resistivity comes out within 1%, and the wire's differs by under 1%. The full mesh's density of states is within 3% of the converged one. The phonons' own mesh wasn't refined. The phonons were calculated directly at none of the wavevectors that would double the primitive cell, so an instability there could be missed.", "The remaining notes are on the crystal's structure and ground state.", "Learned potentials relaxed some other structures of this formula and put them higher, and DFT didn't calculate them, so one may still be lower."]}, "run_times": {"this_property": ["PBEsol single point, 2 runs (8 atoms): 5 s (72 k-points) and 14 s (676 k-points) on 4 vCPUs (AMD EPYC).", "PBEsol relaxation (8 atoms, 300 k-points, 5 steps): 11 s on 4 vCPUs (AMD EPYC).", "PBEsol+SOC DFPT electron–phonon coupling with its ground state, Boltzmann resistivity and Eliashberg equations (8 atoms, 243 k-points, 9-point q-mesh, 4,608-point fine k- and q-mesh): 40 min on 60 vCPUs (Intel Xeon).", "Together these used 40 vCPU-hours."]}}